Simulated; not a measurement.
{"formula": "TaMoNi14", "space_group": "P4/mmm", "property": "plasma frequency and Fermi velocity", "method": {"name": "r²SCAN", "program": "The DFT code and BoltzTraP2 26.3.1", "known_error": "In our tests on 28 metals, its plasma frequencies missed the measured ones by 13% in the median and were mostly too high, most of all in the magnets Fe and FeSn, at 1.7 and 2.6 times the measured."}, "notes": ["BoltzTraP2 interpolated the bands from 700 irreducible k-points. The sums over the Fermi surface are at 300 K, without spin–orbit coupling. The plasma frequency is Drude's, unscreened. All electrons are taken to have one mean free path λ, which isn't calculated. Correlations that make electrons heavier are left out.", "These are the figures of the magnetic order that is given, and can change much with that order.", "The remaining notes are on the crystal's structure and ground state.", "r²SCAN can give a metal moments that are too large, or that the real one lacks, and can choose the wrong order."], "caution": "The crystal's structure or ground state is in some doubt; see the notes after the results.", "structure": {"cell": {"a": 5.05, "c": 6.998}, "sites": [["Ta", "1a", 0, 0, 0], ["Mo", "1c", 0.5, 0.5, 0], ["Ni", "1b", 0, 0, 0.5], ["Ni", "1d", 0.5, 0.5, 0.5], ["Ni", "2e", 0, 0.5, 0.5], ["Ni", "2f", 0, 0.5, 0], ["Ni", "8r", 0.2518, 0.2518, 0.2562]], "relaxed_in": "r²SCAN", "starting_structure": "a calculated one from the Alexandria database"}, "values": {"plasma_frequency_eV": 2.55, "rms_fermi_velocity_1e5_m_per_s": 1.66, "resistivity_times_mean_free_path_1e-16_ohm_m2": 16.7, "lowest_plasma_frequency_eV": 1.83, "highest_plasma_frequency_eV": 2.85, "resistivity_times_mean_free_path_along_best_axis_1e-16_ohm_m2": 14.2, "resistivity_times_mean_free_path_along_worst_axis_1e-16_ohm_m2": 25.6, "spin_polarisation_of_current_percent": 11}, "ground_state": {"method": "r²SCAN", "program": "dft", "energy_above_hull_meV_per_atom": 39, "magnetic_order": "ferromagnetic", "kind_of_order_is_decided_in_this_method": false}, "notes_on_the_results": {"notes": ["The plasma frequency is 2.85 eV in the ab plane and 1.83 along c, with a root mean square of 2.55.", "The resistivity times λ is 14.2 × 10⁻¹⁶ Ω m² in the ab plane and 25.6 along c, with a harmonic mean of 16.7.", "The mean plasma frequency is 1.91 eV for the majority spin and 1.70 eV for the minority spin, which add in squares. In these sums the two spins have 0.11 and 0.91 states per eV and atom, with root-mean-square velocities of 3.83 and 1.17 × 10⁵ m/s. With one relaxation time, the current's spin polarisation is 11%, in favour of the majority spin.", "The remaining notes are on the crystal's structure and ground state.", "The magnetic order is undecided, since the lowest states are too close to rank with confidence."]}, "run_times": {"this_property": ["r²SCAN single point with band energies, 13 runs (16 atoms, 1,200 k-points, spin-polarised): from 35 s (bands at 140 k-points) to 2.7 min (bands at 160 k-points) on 16 vCPUs, summing to 17 min.", "BoltzTraP2, band interpolation and Boltzmann transport, 4 runs (16 atoms): from 6 s (27 bands, 50 irreducible k-points) to 12 s (27 bands, 700 irreducible k-points) on 4 vCPUs (AMD EPYC), summing to 34 s.", "Together these used 4.5 vCPU-hours."]}}